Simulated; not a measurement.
{"formula": "LaMg4Ag2", "space_group": "Cmmm", "property": "orbital make-up of the electronic states", "method": {"name": "r²SCAN, with Löwdin's projections of the states", "program": "our DFT code", "known_error": "In our tests on 61 crystals, our DFT code and VASP agreed within 0.05 eV on a centre and 1 point on a share nine times in ten, but another choice of orbitals often changes a share by 10 to 60% of itself, and typically moves a centre by 0.1 eV, or by 0.3 for an early metal's d and 0.7 for a metal's p."}, "notes": ["Our DFT code projects the states on free atoms' orbitals, made orthogonal by Löwdin's method, and our own script averages over energy, so counts and shares are approximate.", "A shell's centre is the mean energy of the middle 80% of its filled states, over all its element's atoms, and its marks are the means around their 10% and 90% points. Its count includes its share of the bonds, so a formally empty shell has one too.", "Energies are from the Fermi level, and states are counted down to −12 eV, or −17 for La 5d. A shell may have gaps between its marks, so its centre is a mean and needn't be a level. Weight in a distant band can pull a mark far out, and the centre too.", "Densities of states are of both spins, and are converged to about 5%, except beside narrow peaks and in dips. Those at the Fermi level are averaged over about 0.1 eV, so beside a steep edge they take in its tail.", "The d shell of La is wide enough to take in part of the neighbours' states, so its weight in the filled states and at the Fermi level can be too high.", "The f shell of La is empty in the free atom, so its count is mixed in from other states, and its weight in the filled states and at the Fermi level depends much on the projection."], "caution": "Some of these results are doubtful; see the notes after them.", "structure": {"cell": {"a": 4.406, "b": 17.083, "c": 4.39}, "sites": [["La", "2a", 0, 0, 0], ["Mg", "4i", 0, 0.3188, 0], ["Mg", "4j", 0, 0.1805, 0.5], ["Ag", "4j", 0, 0.4197, 0.5]], "relaxed_in": "r²SCAN", "starting_structure": "a calculated one from the Alexandria database"}, "values": {"filled_shells": {"La 5d": {"electrons_per_atom": 2.4, "centre_eV": -1.63, "lower_mark_eV": -4.9, "upper_mark_eV": -0.2}, "La 4f": {"electrons_per_atom": 0.1, "centre_eV": -1.33, "lower_mark_eV": -5.1, "upper_mark_eV": -0.1}, "Ag 4d": {"electrons_per_atom": 9.8, "centre_eV": -5.24, "lower_mark_eV": -5.8, "upper_mark_eV": -4.7}}, "states_at_the_fermi_level_per_eV_per_atom": 0.56, "mean_states_per_eV_per_atom_in_ranges_from_the_fermi_level": {"−1.5 to 0 eV": 0.47, "−0.3 to 0 eV": 0.58, "0 to 0.3 eV": 0.57, "0 to 1.5 eV": 0.62}, "shares_at_the_fermi_level_percent": {"La 5d": 35, "La 4f": 3, "Ag 4d": 2, "the rest": 59}, "states_at_the_fermi_level_per_eV_per_atom_of_its_element": {"La 5d": 1.4, "La 4f": 0.13, "Ag 4d": 0.044}}, "ground_state": {"method": "r²SCAN", "program": "our DFT code", "energy_above_hull_meV_per_atom": 36, "magnetic_order": "none"}, "notes_on_the_results": {"notes": ["Within 1.5 eV of the Fermi level the density of states, per eV and atom and averaged over about 0.1 eV, is highest (2.09) at the upper end of that range. Within 1.5 eV of the Fermi level it is lowest (0.36) at −1.25 eV.", "The rest of the states lies in shells that aren't named, such as most elements' outer s, or in no orbital, as between the atoms. At the Fermi level it is so large that the named shells are a poor description. Most metals' empty p shells aren't projected on, so their neighbours' counts and shares take in part of that weight.", "The remaining notes are on the crystal's structure and ground state.", "The crystal lies 36 meV per atom above another structure of this formula, one from Alexandria in space group P4_2/mnm."]}, "run_times": {"this_property": ["Our DFT code, r²SCAN single point with density of states (7 atoms, 8×8×8 k-mesh, 3,840-point k-mesh for the density of states): 21 s on 16 vCPUs (AMD EPYC)."]}}